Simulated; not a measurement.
{"material": "ZnO with Y on 4.17% of the cation sites and compensating vacancies on 2.08% of the cation sites, stress-free", "wanted": "its permittivity, stiffness and piezoelectric constants", "series": ["ZnO with 2 X on cation sites and 1 cation vacancy, in a cell of 48 formula units, stress-free: the element X changes", "ZnO with 2n Y on cation sites and n cation vacancies, in a cell of 48 formula units, stress-free: the number n changes"], "method": "Plane-wave PAW DFT in our DFT code, at 0 K, in a neutral periodic cell of 48 formula units, Zn45Y2O48, with a smooth cutoff centred at 570 eV (510 in HSE06). Structures were searched with the learned potential PET-MAD, and relaxed on the forces of r²SCAN+rVV10. The cations are in one fixed quasi-random arrangement. Vacancies and guest anions are on the lowest sites that a search of the stress-free phase found. The cell's a and c are relaxed, and it keeps its hexagonal shape. Values in r²SCAN, PBEsol, LDA and HSE06 are each relaxed again in that functional, on its own lattice. Gaps are between the last filled and the first empty level on four k-points that include Γ, after a search for lower electronic states. Optical permittivities and Born charges are by perturbation theory, on k-points that our DFT code refines. The ions' harmonic response, the stiffness and the Berry phases are by finite differences on a shifted 2×2×2 k-mesh, and in HSE06 on those four points.", "definitions": "Permittivities are relative and at fixed strain, stiffnesses are at fixed field, and piezoelectric constants are the proper ones. All are those of one domain, with no part from moving walls, hopping defects or a change of phase. Axis 3 is c, from a cation to the anion that it bonds along c, and the tensors are averaged about it. d33f = e33/C33 and e31f = e31 − e33·C13/C33 are a clamped film's, kt² = e33²/(e33² + ε₀·ε33·C33), and the sound speed is the longitudinal one at open circuit. The effective polar frequency is that at which one vibration with all the Born charges' strength would give the ions' part of the permittivity. The shifts are means along axis 3, for a field or a strain along it, and linearity is tested only there. Coordinations are Hoppe's effective ones.", "known_errors": ["Mean errors of r²SCAN+rVV10 against measurements at room temperature, with marks that were set beforehand: undoped wurtzites' stiffness, 5% on 15 values (mark 10%); undoped wurtzites' piezoelectric constants, 17% on 6 values (mark 20%); undoped wurtzites' static permittivity, 8% on 5 values (mark 15%); d33 in wurtzite alloys other than AlScN, 57% on 4 values (mark 30%), which misses; their gain in d33, 37% on 6 changes with doping (mark 50%); wurtzites' optical permittivity, 12% on 11 values (mark 10%) and 37% on 5 changes with doping (mark 50%), which misses.", "For ZnO and its alloys alone, the sizes were off by these amounts: static permittivity +12 to +18% (2 values); constants e +9 to +43% (3 values); constants d +71 to +122% (2 values); stiffness −19 to +14% (5 values); optical permittivity +13 to +20% (7 values).", "Most alloys' measured values are films' or resonators', and laboratories differ by up to about half, so that error may not all be the method's. Strained films, GaN's piezoelectric constants and hosts other than AlN, GaN and ZnO weren't checked against measurements.", "Against denser k-meshes, in three alloys, the semilocal permittivities, stiffnesses and e33 moved by 0.2% at most, and the shears' e by under 2%.", "In 8 polar cells VASP, along our DFT code's patterns of shifts, differed on average by 12.6% in the ions' part of ε33, 1.2% in e33 and 0.3% in C33.", "In 12 nitride alloys, the standard deviation between two or three quasi-random arrangements was 0 to 8% in e33, 1 to 12% in d33f and 0 to 5% in ε33."], "phases": {"wurtzite": {"static_permittivity_33": {"r²SCAN+rVV10": 10.11, "r²SCAN": 10.29, "PBEsol": 11.43, "LDA": 10.64, "HSE06": 9.85}, "static_permittivity_11": {"r²SCAN+rVV10": 9.38, "r²SCAN": 9.38, "PBEsol": 10.4, "LDA": 9.91, "HSE06": 8.64}, "optical_permittivity_33": {"r²SCAN+rVV10": 4.35, "r²SCAN": 4.3, "PBEsol": 5.07, "LDA": 4.92, "HSE06": 3.76}, "optical_permittivity_11": {"r²SCAN+rVV10": 4.29, "r²SCAN": 4.24, "PBEsol": 5.01, "LDA": 4.86, "HSE06": 3.7}, "e33_C_per_m2": {"r²SCAN+rVV10": 1.41, "r²SCAN": 1.35, "PBEsol": 1.35, "LDA": 1.41, "HSE06": 1.27}, "e31_C_per_m2": {"r²SCAN+rVV10": -0.53, "r²SCAN": -0.51, "PBEsol": -0.51, "LDA": -0.54, "HSE06": -0.46}, "e15_C_per_m2": {"r²SCAN+rVV10": -0.46, "r²SCAN": -0.44, "PBEsol": -0.44, "LDA": -0.46, "HSE06": -0.39}, "d33_pm_per_V": {"r²SCAN+rVV10": 12.9, "r²SCAN": 12.2, "PBEsol": 12.5, "LDA": 12.1, "HSE06": 10.8}, "d31_pm_per_V": {"r²SCAN+rVV10": -6.1, "r²SCAN": -5.7, "PBEsol": -5.9, "LDA": -5.8, "HSE06": -4.9}, "d15_pm_per_V": {"r²SCAN+rVV10": -13.0, "r²SCAN": -11.9, "PBEsol": -12.6, "LDA": -12.7, "HSE06": -9.4}, "d33f_pm_per_V": {"r²SCAN+rVV10": 6.74, "r²SCAN": 6.54, "PBEsol": 6.67, "LDA": 6.33, "HSE06": 6.22}, "e31f_C_per_m2": {"r²SCAN+rVV10": -1.24, "r²SCAN": -1.18, "PBEsol": -1.18, "LDA": -1.23, "HSE06": -1.06}, "thickness_coupling_kt2_percent": {"r²SCAN+rVV10": 9.6, "r²SCAN": 8.9, "PBEsol": 8.2, "LDA": 8.6, "HSE06": 8.3}, "C33_GPa": {"r²SCAN+rVV10": 209, "r²SCAN": 207, "PBEsol": 202, "LDA": 222, "HSE06": 205}, "C11_GPa": {"r²SCAN+rVV10": 190, "r²SCAN": 192, "PBEsol": 185, "LDA": 199, "HSE06": 197}, "C12_GPa": {"r²SCAN+rVV10": 119, "r²SCAN": 117, "PBEsol": 112, "LDA": 123, "HSE06": 112}, "C13_GPa": {"r²SCAN+rVV10": 106, "r²SCAN": 102, "PBEsol": 99, "LDA": 110, "HSE06": 97}, "C44_GPa": {"r²SCAN+rVV10": 35, "r²SCAN": 37, "PBEsol": 35, "LDA": 36, "HSE06": 42}, "sound_speed_along_c_km_per_s": {"r²SCAN+rVV10": 6.36, "r²SCAN": 6.34, "PBEsol": 6.23, "LDA": 6.43, "HSE06": 6.33}, "gap_eV": {"r²SCAN+rVV10": 1.33, "r²SCAN": 1.35, "PBEsol": 0.83, "LDA": 0.93, "HSE06": 2.54}, "lattice_constants_A": {"r²SCAN+rVV10": [3.242, 5.183], "r²SCAN": [3.253, 5.199], "PBEsol": [3.246, 5.197], "LDA": [3.204, 5.137], "HSE06": [3.268, 5.208]}, "what_explains_them_in_r²SCAN+rVV10": {"c_over_a": 1.599, "mean_u": 0.3806, "least_and_most_buckling_of_a_column_A": [0.45, 0.73], "volume_per_cation_site_A3": 23.59, "density_g_per_cm3": 5.703, "by_element": {"Zn": {"coordination": 4.0, "bond_A": 1.968, "bader_charge_e": 1.29, "born_charge_11_33_e": [2.08, 2.12], "shift_against_O_pm_per_MV_per_cm": 0.33, "shift_against_O_pm_per_percent_of_strain": 1.36}, "Y": {"coordination": 4.6, "bond_A": 2.199, "bader_charge_e": 2.19, "born_charge_11_33_e": [3.59, 3.76], "shift_against_O_pm_per_MV_per_cm": 0.66, "shift_against_O_pm_per_percent_of_strain": 2.33}, "O": {"coordination": 3.9, "bond_A": 1.973, "bader_charge_e": -1.3, "born_charge_11_33_e": [-2.1, -2.15]}}, "largest_shear_stress_that_the_held_shape_leaves_GPa": 0.7, "vacancies'_and_guest_anions'_sites": [{"what": "cation vacancy", "bonded_sites": ["O", "O", "O", "O"], "nearest_dopant_A": 3.2}], "effective_polar_frequency_11_33_per_cm": [376, 362], "ions'_part_of_the_permittivity_33": {"linear": 5.77, "between fields of ±1 MV/cm": 5.77}, "with_the_ions_clamped": {"e33_C_per_m2": -0.64, "C33_GPa": 307}, "ions'_part_of_e33_C_per_m2": {"linear": 2.05, "between strains of ±0.5%": 2.05}}}}, "changes": {"from": "ZnO, stress-free", "the wurtzite phase's static permittivity along c": {"r²SCAN+rVV10": 0.59, "r²SCAN": 0.64, "PBEsol": 0.57, "LDA": 0.53, "HSE06": 0.81, "methods_agree_on_the_sign": "yes"}, "the wurtzite phase's e33, in C/m²": {"r²SCAN+rVV10": 0.08, "r²SCAN": 0.09, "PBEsol": 0.1, "LDA": 0.09, "HSE06": 0.11, "methods_agree_on_the_sign": "yes"}, "the wurtzite phase's d33 with its plane clamped, in pm/V": {"r²SCAN+rVV10": 0.79, "r²SCAN": 0.83, "PBEsol": 0.92, "LDA": 0.82, "HSE06": 0.92, "methods_agree_on_the_sign": "yes"}, "the wurtzite phase's thickness coupling kt², in %": {"r²SCAN+rVV10": 1.0, "r²SCAN": 1.1, "PBEsol": 1.3, "LDA": 1.1, "HSE06": 1.2, "methods_agree_on_the_sign": "yes"}, "the wurtzite phase's C33, in GPa": {"r²SCAN+rVV10": -14, "r²SCAN": -14, "PBEsol": -15, "LDA": -17, "HSE06": -14, "methods_agree_on_the_sign": "yes"}}, "r²SCAN+rVV10_structure_of_the_wurtzite_phase": {"cell_A": [[9.725, 0.0, 0.0], [0.0, 11.23, 0.0], [0.0, 0.0, 10.366]], "fractional_positions": {"Zn": "0.0086 0.0003 0.9901; 0.1681 0.2470 0.9951; 0.0026 0.1728 0.2501; 0.1597 0.4187 0.2496; 0.0009 0.9959 0.5033; 0.1643 0.2519 0.5023; 0.9997 0.1652 0.7474; 0.1665 0.4129 0.7497; 0.9972 0.4957 0.9985; 0.1648 0.7458 0.9993; 0.9849 0.6614 0.2492; 0.1689 0.9060 0.2368; 0.9947 0.4938 0.5015; 0.1597 0.7398 0.4997; 0.0000 0.6625 0.7519; 0.1764 0.9150 0.7512; 0.3435 0.9953 0.0258; 0.5025 0.2488 0.9974; 0.3329 0.1808 0.2404; 0.5050 0.4197 0.2473; 0.5064 0.2559 0.5032; 0.3357 0.1592 0.7523; 0.5014 0.4152 0.7496; 0.3327 0.4949 0.0016; 0.4917 0.7457 0.9875; 0.3217 0.6586 0.2489; 0.3319 0.4944 0.4966; 0.4960 0.7318 0.5231; 0.3258 0.6588 0.7495; 0.5000 0.9181 0.7527; 0.6690 0.9948 0.0070; 0.8329 0.2483 0.0026; 0.6634 0.1539 0.2477; 0.8235 0.4152 0.2472; 0.6800 0.9962 0.5051; 0.8310 0.2448 0.4972; 0.6684 0.1636 0.7538; 0.8302 0.4132 0.7501; 0.6654 0.5019 0.0079; 0.8330 0.7485 0.0012; 0.8663 0.9327 0.2445; 0.6696 0.5017 0.4921; 0.8370 0.7455 0.5067; 0.6694 0.6614 0.7532; 0.8371 0.9144 0.7542", "Y": "0.3486 0.9937 0.4517; 0.6315 0.7920 0.2758", "O": "0.0211 0.0111 0.1801; 0.1640 0.2552 0.1854; 0.0017 0.1619 0.4416; 0.1625 0.4160 0.4403; 0.0052 0.9962 0.6926; 0.1698 0.2453 0.6918; 0.9994 0.1673 0.9369; 0.1652 0.4139 0.9391; 0.9930 0.4969 0.1889; 0.1543 0.7414 0.1893; 0.9950 0.6587 0.4402; 0.1548 0.9036 0.4329; 0.9989 0.4961 0.6917; 0.1644 0.7485 0.6894; 0.9974 0.6633 0.9408; 0.1786 0.9147 0.9429; 0.3313 0.0065 0.2183; 0.5062 0.2495 0.1882; 0.3360 0.1843 0.4356; 0.5017 0.4183 0.4396; 0.3377 0.9969 0.6733; 0.5014 0.2463 0.6932; 0.3355 0.1589 0.9441; 0.5005 0.4153 0.9394; 0.3298 0.4926 0.1917; 0.4623 0.7482 0.1695; 0.3317 0.6640 0.4420; 0.5317 0.8906 0.4438; 0.3329 0.4945 0.6870; 0.4968 0.7464 0.7068; 0.3250 0.6585 0.9362; 0.5010 0.9178 0.9415; 0.6804 0.9856 0.1967; 0.8302 0.2445 0.1933; 0.6629 0.1592 0.4408; 0.8315 0.4101 0.4394; 0.6704 0.9968 0.6933; 0.8327 0.2465 0.6880; 0.6683 0.1612 0.9435; 0.8294 0.4139 0.9398; 0.6657 0.5028 0.1926; 0.8384 0.7646 0.1896; 0.6663 0.6696 0.4470; 0.8390 0.9102 0.4351; 0.6666 0.4982 0.6861; 0.8342 0.7483 0.6944; 0.6665 0.6670 0.9414; 0.8388 0.9164 0.9425"}}, "run_times": ["one phase's search with PET-MAD, and its r²SCAN+rVV10 relaxations in our DFT code, 2 runs (95 atoms): 291 to 330 s each on 8 vCPUs (AMD EPYC, Intel Xeon).", "r²SCAN+rVV10 relaxations and responses to fields and strains, for 1 phase, in our DFT code (95 atoms): 7,704 s on 16 vCPUs (Intel Xeon Platinum 8488C).", "the phases relaxed again in r²SCAN, in our DFT code, with steps from PET-MAD (95 atoms): 97 s on 8 vCPUs (Intel Xeon).", "r²SCAN relaxations and responses to fields and strains, for 1 phase, in our DFT code (95 atoms): 2,874 s on 16 vCPUs (AMD EPYC).", "the phases relaxed again in PBEsol, in our DFT code, with steps from PET-MAD (95 atoms): 48 s on 8 vCPUs (Intel Xeon).", "PBEsol relaxations and responses to fields and strains, for 1 phase, in our DFT code (95 atoms): 2,890 s on 16 vCPUs (AMD EPYC).", "the phases relaxed again in LDA, in our DFT code, with steps from PET-MAD (95 atoms): 77 s on 8 vCPUs (Intel Xeon).", "LDA relaxations and responses to fields and strains, for 1 phase, in our DFT code (95 atoms): 3,593 s on 16 vCPUs (Intel Xeon).", "HSE06 relaxations and responses to fields and strains, for 1 phase, in our DFT code (95 atoms): 220 s on one H100."]}